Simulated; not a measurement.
{"material": "Mo(110) on VN(110) (rock salt structure)", "family": "metal films on conducting carbides and nitrides", "design": {"metal": "Mo(110)", "substrate": "VN(110)"}, "interface": "Mo(110) on VN(110) (rock salt structure)", "metal_structure": "bcc", "model": "A clean film on a clean face, at 0 K. It is strained to a common cell with at least six of its atoms to a layer, and never to a smaller one or a multiple of that, even where the two lattices match, so it usually meets the face at many different sites. The work of adhesion is the work to part them, or twice the metal's surface energy if that is less. The contact angle follows from it by the Young–Dupré equation.", "method": "r²SCAN+rVV10 with PAW at 450 eV, in the DFT code. The learned potential PET-MAD searched for the face's reconstruction and the film's placing, and DFT relaxed the lowest that it found, with the ceramic's lower half held and the film's outer layers rigid. There is no dipole correction. Each material's crystal and surface energy, and an insulator's band edges, were calculated once beforehand, and aren't among this design's timed runs.", "check_against_measurements": {"summary": "The work of adhesion was compared with published wetting, mostly read at second hand (Samsonov 1980, Xiao 1996, Nicholas 1998, Frage 2002, and others). Nearly all is of liquid drops, whose works were divided by 0.78, the median ratio of the liquids' measured tensions to the calculated surface energies. Only six pairs on these crystals were scored, too few for a verdict. Changes between Ag, Cu, Co and Ni on TiN were 0.89 J/m² off, against 1.68 for predicting none. The one change of substrate was 2.7 J/m² off, against a single doubtful angle for Co on ZrN, so the least change is supported only for a change of metal. On TiN and TiC, Ag, Cu, Co and Sn came out 0.5 to 1.2 J/m² too high. Pairs that reacted in the laboratory or were disputed were left out, though some are allowed here, such as Co on TiC. The angle was not scored, and the height is unchecked. Those six are all on the rock salt structure. Two that were found later, Cu on Mo₂C and Ag on Ti₂SnC, were missed by 0.1 and 0.2 J/m². The second was calculated to wet fully, so its value is just twice silver's surface energy. The other structures are unchecked, as are films of Sb, Bi and compounds.", "properties": {"work of adhesion": {"bar": "missed, with an error in a change of 1.30 J/m² where at most 0.45 was allowed, on 4 independent changes where 8 were needed", "least_change_taken_as_resolved": "1.5 J/m²"}}}, "work_of_adhesion_J_per_m2": 4.44, "work_to_part_J_per_m2": 4.44, "work_to_part_before_sides_relax_J_per_m2": 5.32, "work_to_part_by_PET_MAD_J_per_m2": 3.76, "given_back_as_sides_relax_J_per_m2": {"film": 0.34, "ceramic": 0.55}, "contact_angle_degrees": 72, "metal_surface_energy_J_per_m2": 3.37, "ceramic_surface_energy_mean_of_both_faces_J_per_m2": 2.5, "first_layer_above_highest_ceramic_atom_angstrom": 1.64, "first_layer_to_nearest_ceramic_atom": {"Mo–V": {"least_angstrom": 2.52, "mean_angstrom": 2.64, "film_atoms": 7, "film_atoms_near_the_least": 7, "near_means_within_angstrom": 0.35}, "Mo–N": {"least_angstrom": 2.07, "mean_angstrom": 2.26, "film_atoms": 7, "film_atoms_near_the_least": 5, "near_means_within_angstrom": 0.35}}, "in_the_top_angstrom_of_a_cell_of_the_bare_face": "1 N and 1 V", "area_angstrom2": 47.4, "film_principal_strains": [0.0318, -0.0612], "angle_as_laid_between_film_shortest_in_plane_bond_and_face_shortest_repeat_degrees": 25.2, "k_mesh": [5, 3, 1], "structure_relaxed_by_PET_MAD": {"cell_angstrom": [[2.894, 4.093, 0.0], [-8.682, 4.093, 0.0], [0.0, 0.0, 27.033]], "elements": ["V", "V", "V", "V", "N", "N", "N", "N", "V", "V", "V", "V", "N", "N", "N", "N", "V", "V", "V", "V", "N", "N", "N", "N", "V", "V", "V", "V", "N", "N", "N", "N", "V", "V", "V", "V", "N", "N", "N", "N", "V", "V", "V", "V", "N", "N", "N", "N", "Mo", "Mo", "Mo", "Mo", "Mo", "Mo", "Mo", "Mo", "Mo", "Mo", "Mo", "Mo", "Mo", "Mo", "Mo", "Mo", "Mo", "Mo", "Mo", "Mo", "Mo", "Mo", "Mo", "Mo", "Mo", "Mo", "Mo", "Mo"], "positions_angstrom": [[-4.337, 6.14, 5.753], [-4.337, 2.047, 5.753], [-7.231, 6.14, 5.753], [-1.443, 2.047, 5.753], [-4.336, 4.094, 5.5], [-1.442, 4.094, 5.5], [-7.23, 4.094, 5.5], [1.452, 4.094, 5.5], [-5.78, 4.089, 6.801], [-2.886, 4.089, 6.801], [-8.674, 4.089, 6.801], [0.008, 4.089, 6.801], [-5.785, 6.136, 6.971], [-2.891, 6.136, 6.971], [0.003, 2.043, 6.971], [-2.891, 2.043, 6.971], [-4.341, 6.139, 8.432], [-4.341, 2.046, 8.432], [1.447, 2.046, 8.432], [-1.447, 2.046, 8.432], [-4.341, 4.093, 8.432], [-1.447, 4.093, 8.432], [-7.235, 4.093, 8.432], [1.447, 4.093, 8.432], [-5.777, 4.31, 9.775], [-2.931, 4.246, 9.836], [-0.014, 0.139, 9.87], [0.01, 4.318, 9.752], [-5.782, 6.252, 9.929], [-2.873, 6.258, 9.9], [-0.004, 2.165, 9.871], [-2.908, 2.158, 9.931], [-4.169, 6.23, 11.468], [-1.568, 6.192, 11.509], [1.282, 2.124, 11.446], [-1.314, 2.114, 11.436], [-4.363, 4.18, 11.3], [-1.449, 4.166, 11.239], [-7.214, 4.19, 11.301], [1.426, 4.181, 11.286], [-5.785, 4.386, 12.654], [-2.891, 4.213, 12.576], [2.893, 4.13, 12.634], [-0.035, 4.243, 12.553], [-5.792, 6.291, 12.725], [-2.902, 6.25, 13.112], [-0.068, 2.162, 12.996], [-2.864, 2.169, 12.815], [-1.217, 5.873, 14.495], [-3.369, 7.497, 14.873], [-5.327, 9.339, 14.853], [-7.357, 11.044, 14.566], [-0.869, 8.784, 14.895], [-5.811, 6.368, 14.822], [-7.76, 8.152, 14.977], [-1.443, 4.361, 16.956], [-3.51, 6.092, 17.095], [-5.556, 7.86, 17.114], [-7.633, 9.644, 17.022], [-1.014, 7.251, 17.001], [-3.094, 9.016, 17.106], [-5.158, 10.793, 17.082], [-1.226, 5.812, 19.31], [-3.293, 7.566, 19.31], [-5.36, 9.32, 19.31], [-7.428, 11.074, 19.31], [-0.813, 8.735, 19.31], [-5.774, 6.397, 19.31], [-7.841, 8.151, 19.31], [-1.433, 4.35, 21.533], [-3.5, 6.104, 21.533], [-5.567, 7.858, 21.533], [-7.634, 9.612, 21.533], [-1.019, 7.274, 21.533], [-3.086, 9.028, 21.533], [-5.154, 10.782, 21.533]]}, "structure_relaxed_by_DFT": {"cell_angstrom": [[2.894, 4.093, 0.0], [-8.682, 4.093, 0.0], [0.0, 0.0, 27.033]], "elements": ["V", "V", "V", "V", "N", "N", "N", "N", "V", "V", "V", "V", "N", "N", "N", "N", "V", "V", "V", "V", "N", "N", "N", "N", "V", "V", "V", "V", "N", "N", "N", "N", "V", "V", "V", "V", "N", "N", "N", "N", "V", "V", "V", "V", "N", "N", "N", "N", "Mo", "Mo", "Mo", "Mo", "Mo", "Mo", "Mo", "Mo", "Mo", "Mo", "Mo", "Mo", "Mo", "Mo", "Mo", "Mo", "Mo", "Mo", "Mo", "Mo", "Mo", "Mo", "Mo", "Mo", "Mo", "Mo", "Mo", "Mo"], "positions_angstrom": [[-4.337, 6.14, 5.753], [-4.337, 2.047, 5.753], [-7.231, 6.14, 5.753], [-1.443, 2.047, 5.753], [-4.336, 4.094, 5.5], [-1.442, 4.094, 5.5], [-7.23, 4.094, 5.5], [1.452, 4.094, 5.5], [-5.78, 4.089, 6.801], [-2.886, 4.089, 6.801], [-8.674, 4.089, 6.801], [0.008, 4.089, 6.801], [-5.785, 6.136, 6.971], [-2.891, 6.136, 6.971], [0.003, 2.043, 6.971], [-2.891, 2.043, 6.971], [-4.341, 6.139, 8.432], [-4.341, 2.046, 8.432], [1.447, 2.046, 8.432], [-1.447, 2.046, 8.432], [-4.341, 4.093, 8.432], [-1.447, 4.093, 8.432], [-7.235, 4.093, 8.432], [1.447, 4.093, 8.432], [-5.781, 4.236, 9.822], [-2.914, 3.996, 9.799], [-0.011, -0.141, 9.821], [0.02, 4.206, 9.798], [-5.789, 6.142, 9.949], [-2.891, 6.151, 9.862], [-0.002, 2.043, 9.861], [-2.896, 2.053, 9.943], [-4.128, 6.135, 11.472], [-1.614, 6.098, 11.474], [1.229, 2.06, 11.473], [-1.288, 2.095, 11.469], [-4.346, 4.06, 11.293], [-1.448, 4.096, 11.255], [-7.238, 4.096, 11.31], [1.447, 4.13, 11.292], [-5.779, 4.255, 12.613], [-2.89, 4.037, 12.574], [2.879, 3.938, 12.612], [-0.009, 4.152, 12.574], [-5.79, 6.143, 12.709], [-2.898, 6.088, 13.141], [-0.006, 2.095, 13.133], [-2.896, 2.049, 12.813], [-1.236, 5.627, 14.562], [-3.344, 7.308, 14.868], [-5.339, 9.075, 14.868], [-7.444, 10.754, 14.558], [-0.85, 8.599, 14.902], [-5.792, 6.146, 14.779], [-7.835, 7.79, 14.908], [-1.45, 4.099, 16.924], [-3.523, 5.857, 17.074], [-5.582, 7.606, 17.097], [-7.655, 9.39, 16.977], [-1.03, 6.994, 16.976], [-3.101, 8.778, 17.096], [-5.162, 10.527, 17.073], [-1.242, 5.561, 19.278], [-3.309, 7.315, 19.278], [-5.376, 9.069, 19.278], [-7.443, 10.823, 19.278], [-0.828, 8.484, 19.278], [-5.79, 6.146, 19.278], [-7.857, 7.9, 19.278], [-1.449, 4.099, 21.501], [-3.516, 5.853, 21.501], [-5.583, 7.607, 21.501], [-7.65, 9.361, 21.501], [-1.035, 7.023, 21.501], [-3.102, 8.777, 21.501], [-5.17, 10.531, 21.501]]}, "notes_on_the_results": {"warnings": ["The ceramic's top, from which the height is taken, is at its highest N, and 0.20 Å above the bare face's. Of the atoms in its outer 1 Å, 2 of 4 N have risen by 0.40 to 0.41 Å and 2 of 4 N have sunk by 0.13 to 0.16 Å. The rest have kept their heights within 0.1 Å."]}, "run_times": ["search of a film's placings with PET-MAD (76 atoms): 42 s on 16 vCPUs (AMD EPYC).", "r²SCAN+rVV10 relaxation of a slab, 5 runs (28 to 76 atoms): 35 to 444 s each on 16 vCPUs (AMD EPYC)."]}